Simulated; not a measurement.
{"formula": "K3BiP2S8", "space_group": "P2_12_12_1", "property": "band gap", "method": {"name": "HSE06, without phonons or spin–orbit coupling, but for the values that name the coupling", "program": "dft", "known_error": "In our tests on 56 compounds of Tl, Pb or Bi, HSE06 without spin–orbit coupling missed the measured gap by 0.5 eV on average, and was usually too wide."}, "notes": ["The change that spin–orbit coupling makes to the gap is from HSE06 made self-consistent with it.", "HSE06's band edges weren't searched for again with the coupling, so its gap with that may really be narrower.", "In our tests on 16 gaps under 4 eV, HSE06 with the coupling was 0.2 eV narrower than measured on average, and it can be 1 eV narrower in an ionic crystal."], "caution": "The crystal's structure or ground state is in some doubt; see the notes after the results.", "values": {"band_gap_eV": 2.85, "gap_type": "direct", "valence_top_at": "Γ", "conduction_bottom_at": "Γ", "least_direct_gap_eV": 2.85, "band_gap_with_spin_orbit_eV": 2.38, "least_direct_gap_with_spin_orbit_eV": 2.38}, "structure": {"cell": {"a": 6.757, "b": 8.987, "c": 23.757}, "sites": [["K", "4a", 0.0006, 0.0796, 0.2866], ["K", "4a", 0.0074, 0.5334, 0.8104], ["K", "4a", 0.0059, 0.2485, 0.0754], ["Bi", "4a", 0.0563, 0.3565, 0.5517], ["P", "4a", 0.0074, 0.1235, 0.845], ["P", "4a", 0.0284, 0.8463, 0.0934], ["S", "4a", 0.0091, 0.6523, 0.567], ["S", "4a", 0.0204, 0.9027, 0.1742], ["S", "4a", 0.0285, 0.894, 0.834], ["S", "4a", 0.0579, 0.6174, 0.0802], ["S", "4a", 0.2281, 0.4158, 0.445], ["S", "4a", 0.2373, 0.7051, 0.6911], ["S", "4a", 0.2382, 0.0615, 0.5512], ["S", "4a", 0.252, 0.2207, 0.815]], "relaxed_in": "r²SCAN+rVV10", "starting_structure": "a calculated one from the Materials Project"}, "ground_state": {"method": "r²SCAN+rVV10", "program": "dft", "energy_above_hull_meV_per_atom": 0, "band_gap_eV": 2.23, "band_gap_with_spin_orbit_eV": 1.79, "magnetic_order": "none"}, "notes_on_the_results": {"notes": ["The remaining notes are on the crystal's structure and ground state.", "The ground state's band edges weren't searched for again with spin–orbit coupling, so its gap with that may be too wide."]}, "run_times": {"this_property": ["HSE06 single point with band energies (56 atoms, 4 k-points, bands at 7 k-points): 1.7 min on 32 vCPUs (AMD EPYC).", "HSE06 single point (56 atoms, 4 k-points): 52 s on 32 vCPUs (AMD EPYC).", "HSE06+SOC single point (56 atoms, 4 k-points): 3.8 min on 32 vCPUs (AMD EPYC).", "Together these used 3.4 vCPU-hours."]}}